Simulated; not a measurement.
{"formula": "HIO3", "space_group": "P2_12_12_1", "property": "pair of antisites", "of": {"defect": "I and O on each other's sites", "ends_as": "another defect, in which an exchanged atom lies far from the site that it was given", "charge": 0}, "method": {"name": "r²SCAN+rVV10 supercell, relaxed in a fixed cell", "program": "dft", "known_error": "It wasn't checked against measurement; in our tests larger cells changed it by up to 0.52 eV, and may change it by more where the two atoms aren't neighbours or leave their sites."}, "notes": ["Two nearby atoms of unlike elements, from among I and O, were exchanged in a supercell of 80 atoms that repeats every 10.9 Å, and all atoms were relaxed in the fixed cell.", "Only the neutral defect was calculated, though in a crystal with a gap a charged one may cost less.", "An element's sites are numbered in the order in which the structure lists them.", "The values leave out spin–orbit coupling.", "The remaining notes are on the crystal's structure and ground state.", "The gap in r²SCAN+rVV10 is typically 20 to 30% too narrow, by our tests.", "With spin–orbit coupling a gap in r²SCAN+rVV10 is usually too narrow, so it needn't be nearer the real one than the gap without."], "caution": "Some of these results are doubtful; see the notes after them.", "values": {"energy_to_exchange_two_nearby_atoms_eV": 4.55}, "structure": {"cell": {"a": 5.449, "b": 5.782, "c": 7.587}, "sites": [["H", "4a", 0.2411, 0.1755, 0.3678], ["I", "4a", 0.2102, 0.5916, 0.338], ["O", "4a", 0.0724, 0.9748, 0.2566], ["O", "4a", 0.1, 0.6657, 0.5538], ["O", "4a", 0.16, 0.6968, 0.9203]], "relaxed_in": "r²SCAN+rVV10", "starting_structure": "a measured one, of the deuterated compound, from the Crystallography Open Database"}, "ground_state": {"method": "r²SCAN+rVV10", "program": "dft", "energy_above_hull_meV_per_atom": 0, "magnetic_order": "none"}, "notes_on_the_results": {"notes": ["The cheapest pair that stays exchanged is I–O3 (1.92 Å), whose exchange takes 4.55 eV.", "The exchanged O ends 0.5 Å and the exchanged I ends 0.9 Å from the site that it was given, so the energy is that of what the swap turns into, and not of a plain pair of antisites. The distances that shorten by 0.4 Å or more, to under 3.6 Å, are 1 O–O from 1.80 to 1.21 Å, 3 H–O from 1.70 to 1.00 Å, 1 I–O from 2.42 to 1.97 Å, 1 I–O from 3.07 to 2.03 Å, 1 I–O from 2.82 to 2.24 Å, 1 I–I from 3.96 to 3.45 Å and 29 more, which may include new bonds. In all, 4 H and 2 I move by 0.6 to 1.9 Å.", "The exchanged atoms' moments: O +0.6 μB, against +0.0 on its own site. Each is counted in a sphere whose size follows the atom's shortest bond, so part of a change can come from that. It has a moment of 2.00 μB. The crystal's gap in r²SCAN+rVV10 is 3.59 eV, and the swap leaves 6.0 electrons in it, about 0.7 eV above the valence band (from 0.5 to 0.9 eV in this cell), and 1.0 empty states in it, about 2.0 eV above the valence band, and 1.0 empty states in it, about 2.7 eV above the valence band. Further empty levels lie down to about 0.1 eV under the conduction band, and further filled levels lie up to about 0.3 eV above the valence band.", "The final run's finer k-points lowered the swap's energy by 0.33 eV, which is included. A learned potential (PET-OMat) gave DFT its first guesses, and found no other low minimum by pushing the atoms around this pair, leaving aside any in which it goes back. Also relaxed: I–O1 (1.83 Å), 0.41 eV higher; I–O2 (1.80 Å), 0.70 eV higher; I–O2 (2.67 Å), 1.06 eV higher. I–O2 (2.82 Å) doesn't count, since on relaxing one of the two atoms goes back to its own site. I–O2 (2.67 Å), which is much dearer, fails a check, so its own energy is unsure. Of the 22 atoms over 5.1 Å away, it moves 1 by more than the 0.5 Å that is allowed. The largest such move is H's 0.61 Å, so the supercell may be too small for it, or the crystal unstable. The relaxation kept any symmetry that the pair has, which may be all that stops its atoms from going back.", "The remaining notes are on the crystal's structure and ground state.", "Its volume ends 5% smaller than in the measured structure from which it began. The calculation leaves out thermal and zero-point expansion."]}, "run_times": {"this_property": ["The learned potential PET-OMat, relaxations of a supercell with an antisite pair, 2 runs (80 atoms): 2.6 min (2 defect positions) and 3.9 min (3 defect positions) on 16 vCPUs (AMD EPYC).", "r²SCAN+rVV10 relaxation in a fixed cell, 9 runs (80 atoms, 8 k-points): from 43 s (8 steps) to 3.3 min (spin-polarised, 17 steps) on 16 vCPUs (AMD EPYC), summing to 15 min.", "r²SCAN+rVV10 single point, 13 runs (80 atoms): from 27 s (8 k-points, spin-polarised) to 73 s (16 k-points, spin-polarised) on 16 vCPUs (AMD EPYC), summing to 7.8 min.", "r²SCAN+rVV10 single point, 2 runs (20 atoms): 15 s (32 k-points) and 20 s (64 k-points) on 4 vCPUs (AMD EPYC).", "Together these used 7.8 vCPU-hours.", "Its runs, timed or not, include those on the perfect crystal."]}}